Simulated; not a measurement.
{"formula": "C7H7Br", "space_group": "P2_1", "property": "band gap", "method": {"name": "HSE06, without phonons or spin–orbit coupling, but for the values that name the coupling", "program": "dft", "known_error": "In our tests on crystals of molecules or rare-gas atoms, HSE06's gap was 2 to 4.6 eV narrower than our G₀W₀'s and 3.8 narrower than one measured band gap, though 0.3 above one edge of absorption."}, "notes": ["Coordinates of k are in the reciprocal axes of the conventional cell."], "values": {"band_gap_eV": 4.32, "gap_type": "indirect", "valence_top_at": "zone-boundary point k = (0.5, 0.5, 0)", "conduction_bottom_at": "zone-boundary point k = (0, 0, 0.5)", "least_direct_gap_eV": 4.62, "least_direct_gap_at": "zone-boundary point k = (0.5, 0.5, 0)", "band_gap_with_spin_orbit_eV": 4.32}, "structure": {"cell": {"a": 4.42, "b": 7.616, "c": 9.304, "beta": 95.1}, "sites": [["C", "2a", -0.0018, 0, 0.1764], ["C", "2a", 0.0285, 0.4705, 0.6778], ["C", "2a", 0.1369, 0.0729, 0.4254], ["C", "2a", 0.1891, 0.1313, 0.1336], ["C", "2a", 0.33, 0.2029, 0.3828], ["C", "2a", 0.3571, 0.2334, 0.2365], ["C", "2a", 0.4381, 0.8727, 0.8092], ["H", "2a", 0.113, 0.0521, 0.5392], ["H", "2a", 0.1334, 0.422, 0.9041], ["H", "2a", 0.1806, 0.3694, 0.6455], ["H", "2a", 0.2086, 0.1545, 0.0198], ["H", "2a", 0.2262, 0.883, 0.7409], ["H", "2a", 0.3939, 0.8631, 0.9221], ["H", "2a", 0.4628, 0.2813, 0.463], ["Br", "2a", 0.37, 0.6095, 0.2083]], "relaxed_in": "r²SCAN+rVV10", "starting_structure": "a measured one from the Crystallography Open Database"}, "ground_state": {"method": "r²SCAN+rVV10", "program": "dft", "energy_above_hull_meV_per_atom": 122, "band_gap_eV": 3.59, "magnetic_order": "none"}, "notes_on_the_results": {"notes": ["Spin–orbit coupling doesn't change the gap in r²SCAN on this structure, and so is taken not to change HSE06's.", "The remaining notes are on the crystal's structure and ground state.", "Its volume ends 7% smaller than in the measured structure from which it began. The calculation leaves out thermal and zero-point expansion."]}, "run_times": {"this_property": ["HSE06 single point with band energies (30 atoms, 20 k-points, bands at 9 k-points): 24 s on 16 vCPUs (AMD EPYC).", "r²SCAN single point (30 atoms, 45 k-points): 14 s on 4 vCPUs (AMD EPYC).", "r²SCAN single point (30 atoms, 126 k-points): 11 s on 16 vCPUs (AMD EPYC).", "r²SCAN single point with band energies, 2 runs (30 atoms, 45 k-points): 10 s (bands at 35 k-points) and 11 s (bands at 87 k-points) on 16 vCPUs (AMD EPYC).", "r²SCAN+SOC single point with band energies (30 atoms, 45 k-points, with a search for the band edges over many further k-points): 44 s on 16 vCPUs (AMD EPYC).", "Together these used 28 vCPU-minutes.", "Of these, the runs added for a study of the band edges with spin–orbit coupling (methods run: r²SCAN, r²SCAN+SOC) used 21 vCPU-minutes.", "A calculation may also rest on runs that weren't added for it."]}}